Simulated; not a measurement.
{"formula": "SrAgP", "space_group": "P6_3/mmc", "property": "point defect", "of": {"defect": "Ag on Sr's site"}, "method": {"name": "HSE06 supercell at one k-point, with the atoms held where r²SCAN left them after a search in PBEsol, and corrected for its size", "program": "VASP 6.6.1, with our DFT code for the band gap and the permittivities, and pydefect 0.10.1 for the correction", "known_error": "This sort of defect wasn't checked systematically, but donors' levels deeper than 0.1 eV were 0.3 eV from measured ones on average, and anion vacancies' 0.5 eV."}, "notes": ["Charges from +1 to −3 were calculated, in a supercell of 48 atoms whose images lie 11.3 Å apart. There, at one mean-value k-point, away from Γ, VASP relaxed 19 defect structures with PBEsol, and then, with r²SCAN, the best at each charge that the defect held. A relaxation stops, often at its first step in the second functional, once it is predicted to gain under 4 meV more in the first or 8 meV in the second, and that gain is counted. One that runs out of steps may have up to 50 meV left. The size correction (after Kumagai and Oba) uses a static permittivity of 20 to 24 by axis.", "Only the nearest neighbours are listed, so longer bonds may be left out."], "caution": "Some of these results are doubtful; see the notes after them.", "values": {"host_band_gap_eV": 0.89, "stable_charges": [0, -1], "further_charges_may_be_stable": true, "transition_levels": [{"charges": "0/-1", "above_valence_band_eV": null, "below_conduction_band_eV": null}]}, "structure": {"cell": {"a": 4.407, "c": 8.321}, "sites": [["Sr", "2a", 0, 0, 0], ["Ag", "2c", "1/3", "2/3", 0.25], ["P", "2d", "1/3", "2/3", 0.75]], "relaxed_in": "r²SCAN", "starting_structure": "a measured one from the Crystallography Open Database"}, "ground_state": {"method": "r²SCAN", "program": "our DFT code", "energy_above_hull_meV_per_atom": 0, "magnetic_order": "none"}, "notes_on_the_results": {"notes": ["VASP then ran HSE06 on two of the defect's structures and on the perfect cell, with the atoms held. Those are the states that were stable in r²SCAN or might become so, with any other spin that lay lowest in PBEsol but that neither of the two could hold, and the hybrid hasn't tested any other charge. The valence-band top is the perfect cell's highest level, moved by r²SCAN's step from its k-point to the true top, and the gap of 0.9 eV is HSE06's by our DFT code.", "As the Fermi level rises through the gap, the defect's charge goes from 0 to −1. (0/−1) isn't settled: at a charge of 0, its hole might trap itself in so polar a crystal, and no distortion that would trap it was calculated. It isn't known whether the defect can turn positive.", "Counting from the valence-band top, the study from r²SCAN's energies, in the same gap, has (0/−1) not settled.", "At a charge of −1, it has 2 P at 2.67 Å, 4 Ag at 2.77 to 3.33 Å and 5 Sr at 3.39 to 4.26 Å, where Sr had 6 Ag at 3.29 Å, 6 P at 3.29 Å and 8 Sr at 4.16 to 4.41 Å (of which 3 Sr are now 4.96 to 5.40 Å away, 2 Ag are now 3.90 Å away and 4 P are now 3.53 to 4.17 Å away), and lies 1.0 Å off the site.", "Where Ag has a partly filled d or f shell, its levels are less sure, since its structures and spins come from semilocal functionals, and a hybrid too can misplace such a shell. Not every starting structure settled in the search for a distortion that traps a hole at a charge of −3, so a lower state at a charge of −2 may have been missed.", "The remaining notes are on the crystal's structure and ground state.", "At its size, the gap in r²SCAN is typically 20 to 40% too narrow, by our tests, and can be under half the real one."]}, "run_times": {"this_property": ["Our DFT code, r²SCAN single point (6 atoms, 75 k-points): 5 s on 4 vCPUs (AMD EPYC).", "Our DFT code, HSE06 single point with band energies (6 atoms, 144 k-points, bands at 1 k-point): 20 s on 16 vCPUs (AMD EPYC).", "Our DFT code, r²SCAN single point with band energies (6 atoms, 196 k-points, bands at 4 k-points): 8 s on 4 vCPUs (AMD EPYC).", "Our DFT code, r²SCAN DFPT Γ-point phonons, permittivity and Born charges with their ground state (6 atoms, 405 k-points, further k-points of its own for the field's response): 49 s on 16 vCPUs (AMD EPYC).", "pydefect, finite-size charge corrections, 20 runs: 1 to 3 s each on 4 vCPUs, summing to 41 s.", "Its runs, timed or not, include those on the perfect crystal, and the semilocal search for the defect's structures."]}}